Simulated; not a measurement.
{"formula": "Nb3Co4Ga2", "space_group": "P-3m1", "property": "Bader charges", "method": {"name": "r²SCAN, with Bader's analysis of the density", "program": "our DFT code", "known_error": "In our tests on over 100 crystals, our DFT code's and VASP's mean charges of an element differed by 0.01 e in the median, and by about 0.3 e at most, in perchlorates, where our DFT code's match a calculation with all the electrons."}, "notes": ["Sites are numbered by element in the order of the structure's list, and are given only where an element's atoms differ by 0.05 e or more.", "A Bader charge is not an oxidation state: in a salt it's usually smaller, and in an alloy it also counts how the atoms share the space.", "Our own script averages the atoms' charges, and gives any maximum of the density on a bond between two like atoms of a non-metal or metalloid to those atoms.", "Electrons between the atoms, as in an electride, count as an atom's unless the density has a maximum there.", "The remaining notes are on the crystal's structure and ground state.", "r²SCAN puts the magnetic metals Cr, Fe and Co too low in energy beside many of their compounds, so one that has been made can seem unstable, most of all where that element is among its competing phases.", "r²SCAN can give a metal moments that are too large, or that the real one lacks, and can choose the wrong order."], "values": {"mean_charges_e": {"Nb": 0.84, "Co": -0.57, "Ga": -0.12}, "charges_of_unlike_sites_e": {"Nb1": 1.08, "Nb2": 0.71, "Co1": -0.59, "Co2": -0.54}, "mean_basin_volumes_Å3": {"Nb": 14.1, "Co": 13.3, "Ga": 13.8}}, "structure": {"cell": {"a": 4.235, "c": 7.928}, "sites": [["Nb", "1a", 0, 0, 0], ["Nb", "2d", "1/3", "2/3", 0.4202], ["Co", "2c", 0, 0, 0.3331], ["Co", "2d", "1/3", "2/3", 0.1007], ["Ga", "2d", "1/3", "2/3", 0.7825]], "relaxed_in": "r²SCAN", "starting_structure": "a calculated one from the Alexandria database"}, "ground_state": {"method": "r²SCAN", "program": "our DFT code", "energy_above_hull_meV_per_atom": 96, "magnetic_order": "ferromagnetic"}, "run_times": {"this_property": ["Our DFT code, r²SCAN single point with Bader charges (9 atoms, 900 k-points, spin-polarised): 28 s on 16 vCPUs (AMD EPYC)."]}}